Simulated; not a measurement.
{"fragment": "CHCCHCHCCH", "formula": "C6H4", "face": "Ru(10-11)", "about": "Part of a network of reactions for the thermal atomic layer deposition of Ru on itself. The slab was cut from the crystal at rev-vdW-DF2's lattice (a = 2.711, c = 4.276 Å), and is 6.5 Å thick, with its lowest 50% of atoms held. In rev-vdW-DF2 its surface energy is 10% above that of the lowest face that was tried, (0001). In rev-vdW-DF2's tests of this slab with Cl, CO and an adatom, a finer k-mesh than the energies' moved an energy of adsorption by up to 0.02 eV (1.0%), a wider cell (where the site was the same) by 0.008 eV (0.4%), and more held layers by 0.09 eV (4.8%), where the percentages are of those energies' mean size.", "method": "Plane-wave PAW DFT. rev-vdW-DF2 made the structures and vibrations, from starts that learned potentials proposed, and r²SCAN+rVV10, optB88-vdW and RPBE are single points on those structures. optB88-vdW is close kin to rev-vdW-DF2, so their agreement shows little, and RPBE has no dispersion, so it binds large fragments too weakly. A star marks what is adsorbed. Each fragment is alone in its cell on a clean face, where a film that grows is crowded and rough. Energies are electronic, with no zero-point energy unless they say so. The slab is Ru56, with its lowest 28 atoms held, in a cell of 0.93 nm² by 22.5 Å, with a dipole correction. Its k-mesh is 2×2 shifted for structures and 3×3 for energies, which are extrapolated from a Gaussian smearing of 0.2 eV. Each energy had a search for lower electronic states. rev-vdW-DF2's also tested for a magnet, and the other methods have spin only where it found one. Free molecules and solids were relaxed in rev-vdW-DF2 too, in cells and meshes of their own, and each method has one cutoff for them and the slab. Atoms count as bonded within 1.22 times the sum of their covalent radii plus 0.1 Å, and hollows of different stacking aren't told apart. Wavenumbers are with the slab held still, so by the reduced mass the stretch of a bond to one of its atoms is too low, by up to about half where that atom is much the lighter.", "search": "The learned potential PET-MAD relaxed 112 starts, which were made by docking it at random sites. It then tried 96 changes to the lowest. Another learned potential relaxed 144 more starts. DFT relaxed 5 of the proposed structures.", "known_errors": ["Against 9 binding energies of H, O and small molecules on Ru, Rh and Ir, derived from measurements, the mean absolute error was 0.33 eV (29% of the mean size) in rev-vdW-DF2, 0.49 (43%) in r²SCAN+rVV10, 0.33 (29%) in optB88-vdW and 0.29 (25%) in RPBE. In rev-vdW-DF2, all of them were too strong. RPBE's error is mostly that of NH₃ and two alkanes, which it binds too weakly or not at all. In rev-vdW-DF2, 7 differences between them of over 0.2 eV (0.61 on average) were 25% off, and 100% had the right sign. So rev-vdW-DF2 missed our pass mark (0.2 eV and 25%, with differences under 50% off and 85% right in sign). Trends between faces are barely tested. No measured case had a halogen, a precursor or a large ligand, or was on Mo or a compound.", "A random 75 early fragments were searched again, about three times as hard and from another seed. In rev-vdW-DF2 that found a state over 0.1 eV lower (3% of a mean formation energy) in 6 of them, by at most 0.8 eV. The larger ones among them had had about 50 to 65 starts on PET-MAD, where later ones have 112."], "first_starts_that_became_something_else_on_PET-MAD": {"CHCCHCCCH* + H*": 2, "cyclo[C(CH)CHCCHCH]*": 1, "CHCCHCHCHC*": 1, "cyclo[CCHCHCCHCH]*": 1, "others": 2}, "adsorption_energy_eV": {"reaction": "CHCCHCHCCH(g) → CHCCHCHCCH*", "rev-vdW-DF2": -6.84, "r²SCAN+rVV10": -7.49, "optB88-vdW": -6.36, "RPBE": -4.9, "range": "2.59 eV, 40% of their mean size (1.13 eV without RPBE)", "signs": "agree"}, "formation_energy_eV": {"reaction": "6 CH4(g) → CHCCHCHCCH* + 10 H2(g)", "rev-vdW-DF2": 4.57, "r²SCAN+rVV10": 5.11, "optB88-vdW": 4.88, "RPBE": 6.88, "range": "2.31 eV, 43% of their mean size (0.54 eV without RPBE)", "signs": "agree"}, "desorption": {"about": "Whole, by detailed balance with an ideal gas, assuming that every collision sticks with no barrier, on 15 sites a nm². It may react sooner. The adsorbate's atoms vibrate harmonically on a rigid slab, with imaginary modes and those under 50 cm⁻¹ raised to that, which understates the entropy of what is loosely bound.", "°C": [200, 300, 400], "rev-vdW-DF2_zero_point_change_on_adsorbing_eV": 0.02, "free_energy_of_adsorption_at_10_Pa_eV": {"rev-vdW-DF2": [-5.31, -4.98, -4.66], "r²SCAN+rVV10": [-5.96, -5.63, -5.31], "optB88-vdW": [-4.83, -4.5, -4.18], "RPBE": [-3.38, -3.05, -2.72]}, "log10_rate_constant_per_s": {"rev-vdW-DF2": [-52.6, -39.9, -31.0], "r²SCAN+rVV10": [-59.5, -45.6, -35.9], "optB88-vdW": [-47.5, -35.6, -27.4], "RPBE": [-32.0, -22.9, -16.5], "range": [27.5, 22.7, 19.4], "range_without_RPBE": [12.0, 10.0, 8.5]}}, "in_rev-vdW-DF2": {"bonded": "C to 3 Ru (×3); C to 1 Ru (×2); C to 2 Ru", "bonds_to_the_slab_Å": {"C1–Ru(s)": [2.14, 2.16, 2.24], "C3–Ru(s)": [2.08, 2.14, 2.24], "C4–Ru(s)": [2.23], "C6–Ru(s)": [2.39], "C8–Ru(s)": [2.03, 2.07], "C9–Ru(s)": [2.09, 2.19, 2.39]}, "own_bonds_Å": {"C1–C3": 1.42, "C3–C4": 1.43, "C4–C6": 1.44, "C6–C8": 1.42, "C8–C9": 1.41}, "bader_charge_e": -1.24, "bader_charges_e": {"C1": -0.37, "C3": -0.37, "C4": -0.06, "C6": -0.05, "C8": -0.32, "C9": -0.35}, "work_function_eV": {"clean": 5.2, "with_it": 4.35}, "d_band_centre_of_the_bonded_atoms_when_clean_eV": -1.38, "largest_move_of_a_slab_atom_Å": 0.16, "wavenumbers_cm-1": "116 197 212 239 271 351 379 412 450 481 525 549 652 725 735 756 799 834 925 967 997 1111 1260 1276 1401 1436 2978 2988 3025 3043", "poses_and_their_eV_above_it_on_the_structures_mesh": [["C to 3 Ru (×3); C to 1 Ru (×2); C to 2 Ru", 0.0], ["C to 3 Ru; C to 2 Ru (×3); C to 1 Ru (×2)", 0.02], ["C to 2 Ru (×4); C to 1 Ru (×2)", 0.06], ["C to 2 Ru (×2); C to 3 Ru (×2)", 0.32], ["C to 3 Ru; C to 2 Ru (×3)", 0.37]], "structure_Å": "C1 0.00 0.00 1.44; H2 0.05 0.46 2.44; C3 -0.63 -1.27 1.28; C4 -1.34 -2.32 1.95; H5 -0.77 -3.03 2.56; C6 -2.77 -2.31 2.10; H7 -3.18 -3.03 2.82; C8 -3.66 -1.37 1.52; C9 -5.06 -1.23 1.48; H10 -5.69 -1.16 2.38; Ru(s) -1.30 0.02 -0.29; Ru(s) 0.94 1.33 0.05; Ru(s) 1.02 -1.41 0.03; Ru(s) -1.30 -2.78 -0.23; Ru(s) -3.98 -2.85 0.11; Ru(s) -3.94 0.06 0.11; Ru(s) -6.14 -1.39 -0.29"}, "run_times": ["a search for a fragment's poses with the learned potential PET-MAD (66 atoms): 450 s on 16 vCPUs (AMD EPYC).", "relaxations with a learned potential, and not DFT (66 atoms): 10 s on one shared H100.", "rev-vdW-DF2 relaxation of a slab, 6 runs (56 to 66 atoms): 27 to 241 s each on 16 vCPUs (AMD EPYC, Intel Xeon).", "rev-vdW-DF2 single point on a slab, with a search for lower electronic states, 4 runs (56 to 66 atoms): 19 to 625 s each on 16 vCPUs (AMD EPYC, Intel Xeon).", "r²SCAN+rVV10 single point on a slab, with a search for lower electronic states, 2 runs (56 to 66 atoms): 134 to 172 s each on 16 vCPUs (AMD EPYC, Intel Xeon).", "optB88-vdW single point on a slab, with a search for lower electronic states, 2 runs (56 to 66 atoms): 45 to 53 s each on 16 vCPUs (AMD EPYC).", "RPBE single point on a slab, with a search for lower electronic states, 2 runs (56 to 66 atoms): 37 to 65 s each on 16 vCPUs (AMD EPYC, Intel Xeon).", "rev-vdW-DF2 force constants of an adsorbate by finite differences in the DFT code, 2 runs (66 atoms): 303 to 383 s each on 16 vCPUs (AMD EPYC)."]}